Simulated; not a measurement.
{"fragment": "CCHCHC(O)CHC", "formula": "C6H3O", "face": "Rh(111)", "about": "Part of a network of reactions for the thermal atomic layer deposition of Rh on itself. The slab was cut from the crystal at rev-vdW-DF2's lattice (a = 3.811 Å), and is 6.6 Å thick, with its lowest 50% of atoms held. In rev-vdW-DF2's tests of this slab with Cl, CO and an adatom, a finer k-mesh than the energies' moved an energy of adsorption by up to 0.01 eV (0.6%), a wider cell (where the site was the same) by 0.04 eV (2.1%), and more held layers by 0.06 eV (3.0%), where the percentages are of those energies' mean size. The clean slab has no moment in rev-vdW-DF2, but r²SCAN+rVV10 has a magnetic state that is 3 meV an atom lower, which isn't used.", "method": "Plane-wave PAW DFT. rev-vdW-DF2 made the structures and vibrations, from starts that learned potentials proposed, and r²SCAN+rVV10, optB88-vdW and RPBE are single points on those structures. optB88-vdW is close kin to rev-vdW-DF2, so their agreement shows little, and RPBE has no dispersion, so it binds large fragments too weakly. A star marks what is adsorbed. Each fragment is alone in its cell on a clean face, where a film that grows is crowded and rough. Energies are electronic, with no zero-point energy unless they say so. The slab is Rh64, with its lowest 32 atoms held, in a cell of 1.01 nm² by 25 Å, with a dipole correction. Its k-mesh is 2×2 shifted for structures and 3×3 shifted for energies, which are extrapolated from a Gaussian smearing of 0.2 eV. Each energy had a search for lower electronic states. rev-vdW-DF2's also tested for a magnet, and the other methods have spin only where it found one. Free molecules and solids were relaxed in rev-vdW-DF2 too, in cells and meshes of their own, and each method has one cutoff for them and the slab. Atoms count as bonded within 1.22 times the sum of their covalent radii plus 0.1 Å, and hollows of different stacking aren't told apart. Wavenumbers are with the slab held still, so by the reduced mass the stretch of a bond to one of its atoms is too low, by up to about half where that atom is much the lighter.", "search": "The learned potential PET-MAD relaxed 112 starts, which were made by docking it at random sites. It then tried 96 changes to the lowest. Another learned potential relaxed 144 more starts. DFT relaxed 5 of the proposed structures.", "known_errors": ["Against 9 binding energies of H, O and small molecules on Ru, Rh and Ir, derived from measurements, the mean absolute error was 0.33 eV (29% of the mean size) in rev-vdW-DF2, 0.49 (43%) in r²SCAN+rVV10, 0.33 (29%) in optB88-vdW and 0.29 (25%) in RPBE. In rev-vdW-DF2, all of them were too strong. RPBE's error is mostly that of NH₃ and two alkanes, which it binds too weakly or not at all. In rev-vdW-DF2, 7 differences between them of over 0.2 eV (0.61 on average) were 25% off, and 100% had the right sign. So rev-vdW-DF2 missed our pass mark (0.2 eV and 25%, with differences under 50% off and 85% right in sign). Trends between faces are barely tested. No measured case had a halogen, a precursor or a large ligand, or was on Mo or a compound.", "A random 75 early fragments were searched again, about three times as hard and from another seed. In rev-vdW-DF2 that found a state over 0.1 eV lower (3% of a mean formation energy) in 6 of them, by at most 0.8 eV. The larger ones among them had had about 50 to 65 starts on PET-MAD, where later ones have 112."], "first_starts_that_became_something_else_on_PET-MAD": {"cyclo[C(O)CHCCCHCH]*": 5, "cyclo[C(CHC)CHCHCO]*": 1, "CHCCHC(O)CHC*": 1, "cyclo[CCH(C(CHC)(O))CH]*": 1}, "formation_energy_eV": {"reaction": "6 CH4(g) + H2O(g) → CCHCHC(O)CHC* + 11.5 H2(g)", "rev-vdW-DF2": 6.71, "r²SCAN+rVV10": 7.26, "optB88-vdW": 6.86, "RPBE": 9.24, "range": "2.53 eV, 34% of their mean size (0.55 eV without RPBE)", "signs": "agree"}, "in_rev-vdW-DF2": {"bonded": "C to 3 Rh (×2); C to 1 Rh (×3); O to 1 Rh", "bonds_to_the_slab_Å": {"C1–Rh(s)": [1.97, 1.98, 2.05], "C2–Rh(s)": [2.16], "C4–Rh(s)": [2.19], "O7–Rh(s)": [2.16], "C8–Rh(s)": [2.25], "C10–Rh(s)": [1.9, 2.04, 2.04]}, "own_bonds_Å": {"C1–C2": 1.43, "C2–C4": 1.49, "C4–C6": 1.47, "C6–O7": 1.28, "C6–C8": 1.5, "C8–C10": 1.41}, "bader_charge_e": -0.94, "bader_charges_e": {"C1": -0.34, "C2": -0.06, "C4": -0.09, "C6": 0.77, "O7": -1.06, "C8": -0.07, "C10": -0.34}, "work_function_eV": {"clean": 5.43, "with_it": 4.95}, "d_band_centre_of_the_bonded_atoms_when_clean_eV": -1.77, "largest_move_of_a_slab_atom_Å": 0.18, "wavenumbers_cm-1": "151 181 241 252 352 362 382 420 463 475 502 546 575 607 671 733 762 818 888 1029 1088 1123 1132 1270 1315 1319 1373 3021 3021 3068", "poses_and_their_eV_above_it_on_the_structures_mesh": [["C to 3 Rh (×2); C to 1 Rh (×3); O to 1 Rh", 0.0], ["C to 3 Rh (×2); O to 1 Rh; C to 1 Rh", 0.06], ["C to 3 Rh (×2); C to 1 Rh (×4); O to 2 Rh", 0.07], ["C to 3 Rh (×2); C to 1 Rh (×4); O to 1 Rh", 0.14], ["C to 3 Rh (×2); C to 1 Rh (×3)", 0.15]], "structure_Å": "C1 0.00 0.00 1.26; C2 1.13 -0.30 2.07; H3 1.16 -1.17 2.74; C4 2.18 0.75 2.19; H5 1.90 1.69 2.69; C6 3.59 0.35 2.25; O7 3.97 -0.87 2.24; C8 4.57 1.49 2.18; H9 5.36 1.63 2.91; C10 4.05 2.43 1.27; Rh(s) -1.40 -0.85 0.14; Rh(s) -0.07 1.56 0.06; Rh(s) 1.35 -0.89 0.00; Rh(s) 2.60 1.49 0.17; Rh(s) 4.05 -0.92 0.08; Rh(s) 5.39 1.46 0.09; Rh(s) 4.00 3.92 0.08"}, "run_times": ["a search for a fragment's poses with the learned potential PET-MAD (74 atoms): 862 s on 16 vCPUs (Intel Xeon).", "relaxations with a learned potential, and not DFT (74 atoms): 22 s on one shared H100.", "rev-vdW-DF2 relaxation of a slab, 6 runs (64 to 74 atoms): 27 to 307 s each on 16 vCPUs (AMD EPYC, Intel Xeon).", "rev-vdW-DF2 single point on a slab, with a search for lower electronic states, 4 runs (64 to 74 atoms): 18 to 302 s each on 16 vCPUs (AMD EPYC).", "r²SCAN+rVV10 single point on a slab, with a search for lower electronic states, 2 runs (64 to 74 atoms): 101 to 184 s each on 16 vCPUs (AMD EPYC).", "optB88-vdW single point on a slab, with a search for lower electronic states, 2 runs (64 to 74 atoms): 40 to 79 s each on 16 vCPUs (AMD EPYC).", "RPBE single point on a slab, with a search for lower electronic states, 2 runs (64 to 74 atoms): 29 to 50 s each on 16 vCPUs (AMD EPYC).", "rev-vdW-DF2 force constants of an adsorbate by finite differences in the DFT code, 2 runs (74 atoms): 439 to 682 s each on 16 vCPUs (AMD EPYC, Intel Xeon)."]}